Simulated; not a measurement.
{"formula": "LaCoRhSn2", "space_group": "P4/nmm", "property": "altermagnetism and spin splitting", "method": {"name": "r²SCAN", "program": "dft", "known_error": "Its classing of a given order agreed with a second analysis for all 137 antiferromagnets in our tests, so it is as sure as the calculated order and structure."}, "notes": ["In the calculated order, spins are opposed in half of the Co–Co pairs at 4.19 Å and in all at 4.46 Å. The real crystal's pattern can be another.", "The values leave out spin–orbit coupling.", "The remaining notes are on the crystal's structure and ground state.", "r²SCAN puts the magnetic metals Cr, Fe and Co too low in energy beside many of their compounds, so one that has been made can seem unstable, most of all where that element is among its competing phases.", "r²SCAN can give a metal moments that are too large, or that the real one lacks, and can choose the wrong order."], "caution": "The crystal's structure or ground state is in some doubt; see the notes after the results.", "structure": {"origin_choice": 2, "cell": {"a": 4.46, "c": 10.595}, "sites": [["La", "2c", 0.25, 0.25, 0.2539], ["Co", "2c", 0.25, 0.25, 0.6303], ["Rh", "2a", 0.75, 0.25, 0], ["Sn", "2b", 0.75, 0.25, 0.5], ["Sn", "2c", 0.25, 0.25, 0.8683]], "relaxed_in": "r²SCAN", "starting_structure": "a calculated one from the Open Quantum Materials Database"}, "values": {"is_altermagnet": false, "largest_spin_moment_within_a_sphere_μB": 1.29}, "ground_state": {"method": "r²SCAN", "program": "dft", "energy_above_hull_meV_per_atom": 124, "magnetic_order": "antiferromagnetic"}, "notes_on_the_results": {"notes": ["It isn't an altermagnet, since a translation takes one spin's atoms to the other's, which makes the two spins' bands the same at every k-point. None of the orders that were searched is one.", "The remaining notes are on the crystal's structure and ground state.", "In its magnetic order, a distortion strains the crystal by up to 0.5%, which is averaged out in the structure that is given."]}}